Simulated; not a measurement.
{"formula": "CoPt2", "space_group": "Cmcm", "property": "orbital make-up of the electronic states", "method": {"name": "r²SCAN, with Löwdin's projections of the states", "program": "our DFT code", "known_error": "In our tests on 61 crystals, our DFT code and VASP agreed within 0.05 eV on a centre and 1 point on a share nine times in ten, but another choice of orbitals often changes a share by 10 to 60% of itself, and typically moves a centre by 0.1 eV, or by 0.3 for an early metal's d and 0.7 for a metal's p."}, "notes": ["Our DFT code projects the states on free atoms' orbitals, made orthogonal by Löwdin's method, and our own script averages over energy, so counts and shares are approximate.", "A shell's centre is the mean energy of the middle 80% of its filled states, over all its element's atoms, and its marks are the means around their 10% and 90% points. Its count includes its share of the bonds, so a formally empty shell has one too.", "Energies are from the Fermi level, and states are counted down to −12 eV. A shell may have gaps between its marks, so its centre is a mean and needn't be a level. Weight in a distant band can pull a mark far out, and the centre too.", "Densities of states are of both spins, and are converged to about 5%, except beside narrow peaks and in dips. Those at the Fermi level are averaged over about 0.1 eV, so beside a steep edge they take in its tail.", "The rest of the states lies in shells that aren't named, such as most elements' outer s, or in no orbital, as between the atoms. Most metals' empty p shells aren't projected on, so their neighbours' counts and shares take in part of that weight.", "These states are calculated without spin–orbit coupling, which would split Pt 5d.", "The remaining notes are on the crystal's structure and ground state.", "r²SCAN puts the magnetic metals Cr, Fe and Co too low in energy beside many of their compounds, so one that has been made can seem unstable, most of all where that element is among its competing phases.", "A non-collinear magnetic order, of which none was calculated, may be lower.", "r²SCAN can give a metal moments that are too large, or that the real one lacks, and can choose the wrong order."], "caution": "The crystal's structure or ground state is in some doubt; see the notes after the results.", "values": {"filled_shells": {"Co 3d": {"electrons_per_atom": 7.6, "centre_eV": -2.86, "lower_mark_eV": -5.2, "upper_mark_eV": -0.7}, "Pt 5d": {"electrons_per_atom": 9.0, "centre_eV": -3.65, "lower_mark_eV": -6.2, "upper_mark_eV": -1.1}}, "states_at_the_fermi_level_per_eV_per_atom": 0.71, "mean_states_per_eV_per_atom_in_ranges_from_the_fermi_level": {"−1.5 to 0 eV": 1.12, "−0.3 to 0 eV": 0.73, "0 to 0.3 eV": 0.61, "0 to 1.5 eV": 0.8}, "shares_at_the_fermi_level_percent": {"Pt 5d": 47, "Co 3d": 42, "the rest": 11}, "states_at_the_fermi_level_per_eV_per_atom_of_its_element": {"Co 3d": 0.89, "Pt 5d": 0.5}}, "structure": {"cell": {"a": 3.816, "b": 11.426, "c": 3.909}, "sites": [["Co", "4c", 0, 0.0809, 0.25], ["Pt", "4c", 0, 0.4207, 0.25], ["Pt", "4c", 0, 0.7446, 0.25]], "relaxed_in": "r²SCAN", "starting_structure": "a calculated one from the Alexandria database"}, "ground_state": {"method": "r²SCAN", "program": "our DFT code", "energy_above_hull_meV_per_atom": 29, "magnetic_order": "ferromagnetic", "kind_of_order_is_decided_in_this_method": false}, "notes_on_the_results": {"notes": ["Within 1.5 eV of the Fermi level the density of states, per eV and atom and averaged over about 0.1 eV, is highest (1.55) at −1.30 eV. Within 1.5 eV of the Fermi level it is lowest (0.44) at the upper end of that range.", "The remaining notes are on the crystal's structure and ground state.", "The crystal lies 29 meV per atom above another structure of this formula, one from Alexandria in space group I4/mmm.", "The magnetic order is undecided, since the lowest states are too close to rank with confidence."]}, "run_times": {"this_property": ["Our DFT code, r²SCAN single point with density of states (6 atoms, 1,080 k-points, 9,792-point k-mesh for the density of states, spin-polarised): 2.6 min on 16 vCPUs (Intel Xeon)."]}}